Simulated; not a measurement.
{"formula": "La8Si3Sb3", "space_group": "C2", "property": "relaxed structure and formation energy", "method": {"name": "r²SCAN+rVV10", "program": "dft"}, "notes": ["A learned potential took the relaxation's first steps, and DFT finished it. No distortion of lower symmetry was looked for, except any that an order of spins or orbitals brings, so the crystal may be unstable against one.", "The values with spin–orbit coupling rest on a further run, with no atom moved. All the others leave it out.", "The hull is built from a list of measured and predicted phases of these elements, in the same method. Most of those were relaxed by a learned potential and then loosely by DFT, which in a few left the potential's cell as it was.", "The states at the Fermi level are averaged over about 0.1 eV.", "A label such as La1 counts that element's sites, in the structure's order.", "The formation energy is relative to double hcp La, diamond Si and rhombohedral Sb.", "Our list of phases has no other structure of this formula, so none was compared."], "values": {"formation_energy_eV_per_atom": -1.051, "energy_above_hull_meV_per_atom": 7, "cohesive_energy_eV_per_atom": 5.1, "band_gap_eV": 0.0, "states_at_fermi_level_per_eV_per_atom": 0.99, "unenhanced_sommerfeld_coefficient_mJ_per_K2_per_mol_of_atoms": 2.34, "density_g_per_cm3": 6.06, "volume_Å3_per_atom": 30.53, "magnetic_order": "none", "formation_energy_with_spin_orbit_eV_per_atom": -1.053, "band_gap_with_spin_orbit_eV": 0.0, "states_at_fermi_level_with_spin_orbit_per_eV_per_atom": 0.99, "dimensions_of_bonding": 3, "is_polar": true, "nearest_neighbours_Å": {"La–Si": 3.05, "La–Sb": 3.19}, "neighbours": {"La1": "3 Si (1 at 3.05, 1 at 3.11 and 1 at 3.55 Å), 3 Sb (1 at 3.19, 1 at 3.45 and 1 at 3.46 Å) and 4 La at 3.64 to 4.03 Å", "La2": "3 Si (1 at 3.05, 1 at 3.37 and 1 at 3.38 Å), 3 Sb (1 at 3.21, 1 at 3.25 and 1 at 3.47 Å) and 4 La at 3.43 to 4.00 Å", "La3": "3 Si (1 at 3.08, 1 at 3.41 and 1 at 3.43 Å), 3 Sb (1 at 3.20, 1 at 3.24 and 1 at 3.43 Å) and 4 La at 3.53 to 4.03 Å", "La4": "3 Si (1 at 3.06, 1 at 3.07 and 1 at 3.40 Å), 3 Sb (1 at 3.23, 1 at 3.48 and 1 at 3.49 Å) and 4 La at 3.53 to 4.00 Å", "Si1 and Si2": "8 La at 3.05 to 3.55 Å", "Sb1 and Sb2": "8 La at 3.19 to 3.49 Å"}, "lowest_mixture_of_other_formulas": [{"formula": "La4Si3", "space_group": "I-43d", "share_of_atoms": 0.4, "formation_energy_eV_per_atom": -0.764, "structure_is_by_analogy": true}, {"formula": "La5SiSb2", "space_group": "Pnma", "share_of_atoms": 0.343, "formation_energy_eV_per_atom": -1.056, "structure_is_by_analogy": true}, {"formula": "LaSb", "space_group": "Fm-3m", "share_of_atoms": 0.257, "formation_energy_eV_per_atom": -1.52, "structure_is_from": "the Materials Project"}], "energy_above_that_mixture_meV_per_atom": 7}, "structure": {"cell": {"a": 13.367, "b": 9.459, "c": 9.567, "beta": 135.03}, "sites": [["La", "4c", 0.0583, 0, 0.3738], ["La", "4c", 0.0615, 0.3548, 0.2295], ["La", "4c", 0.1779, 0.7435, 0.1015], ["La", "4c", 0.1924, 0.614, 0.7698], ["Si", "2a", 0, 0.0475, 0], ["Si", "4c", 0.249, 0.4294, 0.1249], ["Sb", "2b", 0, 0.3093, 0.5], ["Sb", "4c", 0.129, 0.6765, 0.3813]], "relaxed_in": "r²SCAN+rVV10", "before_relaxation": {"source": "a guess, made by putting other elements into another crystal's structure, and relaxing or resizing it with learned potentials", "space_group": "C2", "cell": {"a": 13.378, "b": 9.46, "c": 9.467, "beta": 134.84}, "sites": [["La", "4c", 0.059, 0, 0.3769], ["La", "4c", 0.0614, 0.3554, 0.2292], ["La", "4c", 0.1788, 0.745, 0.1021], ["La", "4c", 0.1937, 0.6114, 0.7717], ["Si", "2a", 0, 0.0512, 0], ["Si", "4c", 0.2495, 0.4293, 0.1249], ["Sb", "2b", 0, 0.3075, 0.5], ["Sb", "4c", 0.1276, 0.6764, 0.38]]}}, "notes_on_the_results": {"notes": ["The relaxed crystal is itself among the listed phases, one built by analogy with a form of La₈Bi₃Sb₃.", "No lower state came from starting with parallel or opposed spins. The first, coarse run had moments, which died in the relaxation."], "on_the_method": {"known_error": "On compounds with a large volume per atom in our tests, it missed measured formation enthalpies by 0.06 eV per atom and volumes by 1.7% on average. Its competing phases and elements may have used any of our builds. Put on one zero, their energies agreed within 0.13 meV per atom in nine of ten, but about one magnetic run in fifty ended in another state."}}, "run_times": {"relaxation_and_ground_state": ["The learned potential PET-MAD, first guess at the structure, which DFT may not use (14 atoms): 12 s on 4 vCPUs (AMD EPYC).", "r²SCAN+rVV10 single point (14 atoms, 3×3×3 k-mesh, spin-polarised): 80 s on 4 vCPUs (AMD EPYC).", "r²SCAN+rVV10 single point, 23 runs (14 atoms): from 14 s (105 k-points, light settings) to 60 s (105 k-points, spin-polarised, light settings) on 16 vCPUs (AMD EPYC), summing to 14 min.", "r²SCAN+rVV10 relaxation, 2 runs (14 atoms, 105 k-points, spin-polarised, 4 steps): 1.7 to 1.8 min each on 16 vCPUs (AMD EPYC).", "r²SCAN+rVV10 single point with band energies (14 atoms, 105 k-points, bands at 171 k-points): 50 s on 16 vCPUs (AMD EPYC).", "r²SCAN+rVV10 single point with density of states (14 atoms, 45 k-points, 360-point k-mesh for the density of states): 27 s on 16 vCPUs (AMD EPYC).", "r²SCAN+rVV10+SOC single point with density of states (14 atoms, 45 k-points, 360-point k-mesh for the density of states): 2.1 min on 16 vCPUs (AMD EPYC).", "Together these used 5.6 vCPU-hours."]}}